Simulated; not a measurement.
{"step": "SiBr2I2* → SiBr2I* + I*", "face": "ZrSi₂(021)", "about": "Part of a network of reactions for the thermal atomic layer deposition of ZrSi2 on itself. The slab was cut from the crystal at rev-vdW-DF2's lattice (a = 3.698, b = 14.789, c = 3.674 Å), and is 8.9 Å thick, with its lowest 56% of atoms held and Si outermost. In rev-vdW-DF2 it had the lowest surface energy, by only 2.8%, of 36 endings of 9 low-index faces that aren't polar, each in its smallest cell, at chemical potentials midway between those of the film's equilibria with its two neighbouring solids. In rev-vdW-DF2's tests of this slab with Cl, CO and an adatom, a finer k-mesh than the energies' moved an energy of adsorption by up to 0.02 eV (1.3%), a wider cell (where the site was the same) by 0.03 eV (2.3%), and more held layers by 0.10 eV (7.1%), where the percentages are of those energies' mean size. By rev-vdW-DF2's static energies this ending would take up more Si even at the film's Si-poor limit, so a lone fragment here binds to a face that would probably be partly covered.", "method": "Plane-wave PAW DFT in our DFT code. rev-vdW-DF2 made the structures and vibrations, from starts that learned potentials proposed, and r²SCAN+rVV10, optB88-vdW and RPBE are single points on those structures. optB88-vdW is close kin to rev-vdW-DF2, so their agreement shows little, and RPBE has no dispersion, so it binds large fragments too weakly. A star marks what is adsorbed. Each fragment is alone in its cell on a clean face, where a film that grows is crowded and rough. Energies are electronic, with no zero-point energy unless they say so. The slab is Zr18Si36, with its lowest 30 atoms held, in a cell of 0.92 nm² by 27.5 Å, with a dipole correction. Its k-mesh is 2×2 shifted for structures and 3×3 for energies, which are extrapolated from a Gaussian smearing of 0.2 eV. Each energy had a search for lower electronic states. rev-vdW-DF2's also tested for a magnet, and the other methods have spin only where it found one. Wavenumbers are with the slab held still, so by the reduced mass the stretch of a bond to one of its atoms is too low, by up to about half where that atom is much the lighter. Reactants and products are each at their lowest found, and apart, from runs that aren't among those timed here. For a metal complex that any cycle doses, a whole silane, H2, O2, O3 and N2O, that is only among the forms in which it lands from the gas. Free molecules and solids were relaxed in rev-vdW-DF2 too, in cells and meshes of their own, and each method has one cutoff for them and the slab. Atoms count as bonded within 1.22 times the sum of their covalent radii plus 0.1 Å, and hollows of different stacking aren't told apart.", "search": "The learned potential PET-MAD began 18 scans and 40 guesses with the bonds half made, and refined the lowest, which it also tried at 24 other places. Another learned potential climbed from 32 copies of the lowest tops. DFT tried 3 of the lowest paths, and a lower one may exist. Moves between sites and conformers are taken to be faster than the step. One calculator jumped between all these structures, which is the likely cause of any warning on its trajectory's energy.", "known_errors": ["Against 15 barriers of small molecules on Ru, Rh, Ir and NiAl, derived from measurements (three are those of functionals that match molecular beams, one of them RPBE), the mean absolute error was 0.41 eV (46% of the mean size) in rev-vdW-DF2, 0.50 (55%) in r²SCAN+rVV10, 0.35 (39%) in optB88-vdW and 0.16 (18%) in RPBE. On average rev-vdW-DF2 put the 7 from the gas 0.56 eV (77%) too low, the 5 splittings on the surface 0.29 eV (31%) too low and the 3 recombinations 0.28 eV (22%) too high. In rev-vdW-DF2, 29 differences between them of over 0.2 eV (0.87 on average) were 58% off, and 86% had the right sign. So rev-vdW-DF2 missed our pass mark (0.2 eV and 25%, with differences under 50% off and 85% right in sign). RPBE met it. Trends between faces are barely tested. No measured case had a halogen, a precursor or a large ligand, or was on Mo or a silicide.", "A random 162 steps were searched again on PET-MAD alone, about three times as hard and from another seed. In rev-vdW-DF2 its top was over 0.1 eV lower (about 14% of a typical barrier) in 24, and that much higher in 11. Only 10 of the lower ones were converged saddles that lead to the products, and those were at most 0.5 eV lower.", "As a test of the program alone, VASP made r²SCAN+rVV10 single points on the same structures for 1099 steps of smaller fragments without spin. Its barriers differed from our DFT code's by a mean 0.004 eV (0.6% of their mean size), and by at most 0.03."], "outcome": "The top is a saddle that was converged on DFT's forces, with a negative curvature along its mode. DFT relaxations from its two sides gave the structures before and after it. Those could stop at 0.05 eV/Å, so either may be a shelf and no true minimum.", "top_above_the_reactants_eV": {"rev-vdW-DF2": 0.0, "r²SCAN+rVV10": 0.04, "optB88-vdW": 0.0, "RPBE": 0.04, "range": "0.04 eV, of values near zero (0.04 eV without RPBE)"}, "top_above_the_free_molecule_eV": {"rev-vdW-DF2": -0.87, "r²SCAN+rVV10": -0.7, "optB88-vdW": -0.97, "RPBE": 0.17, "range": "1.14 eV, 168% of their mean size (0.27 eV without RPBE)", "signs": "differ, but only by RPBE's"}, "reaction_energy_eV": {"rev-vdW-DF2": -1.81, "r²SCAN+rVV10": -2.03, "optB88-vdW": -1.65, "RPBE": -1.19, "range": "0.84 eV, 50% of their mean size (0.38 eV without RPBE)", "signs": "agree"}, "rates": {"about": "By transition-state theory, at kT/h over the highest in free energy of the top and the two sides, with no tunnelling, diffusion or count of equivalent paths. Where two fragments meet, a constant is per site, and is to be multiplied by both coverages. The adsorbate's atoms vibrate harmonically on a rigid slab, with imaginary modes and those under 50 cm⁻¹ raised to that, which understates the entropy of what is loosely bound.", "°C": [200, 300, 400], "forward": {"rev-vdW-DF2_zero_point_change_to_the_top_eV": -0.01, "rev-vdW-DF2_prefactor_over_the_top_at_300_°C_per_s": "2.0e+12", "log10_rate_constant_per_s": {"rev-vdW-DF2": [12.4, 12.4, 12.4], "r²SCAN+rVV10": [12.0, 12.0, 12.1], "optB88-vdW": [12.4, 12.4, 12.4], "RPBE": [12.0, 12.0, 12.1], "range": [0.4, 0.4, 0.3], "range_without_RPBE": [0.4, 0.4, 0.3]}}, "backward": {"rev-vdW-DF2_zero_point_change_to_the_top_eV": 0.0, "rev-vdW-DF2_prefactor_over_the_top_at_300_°C_per_s": "2.2e+12", "log10_rate_constant_per_s": {"rev-vdW-DF2": [-6.9, -3.5, -1.2], "r²SCAN+rVV10": [-9.7, -5.8, -3.1], "optB88-vdW": [-5.1, -2.1, 0.1], "RPBE": [-0.7, 1.6, 3.2], "range": [9.0, 7.4, 6.3], "range_without_RPBE": [4.6, 3.7, 3.2]}}, "from_the_gas": {"about": "Of an ideal gas that is trapped at every collision, and then either leaves or takes this step, on 15 sites a nm².", "collisions_per_site_and_s_at_10_Pa": [3800.0, 3500.0, 3200.0], "log10_chance_per_collision": {"rev-vdW-DF2": [0.0, 0.0, 0.0], "r²SCAN+rVV10": [0.0, 0.0, -0.2], "optB88-vdW": [0.0, 0.0, 0.0], "RPBE": [-7.2, -6.7, -6.3], "range": [7.2, 6.7, 6.3], "range_without_RPBE": [0.0, 0.0, 0.2]}}}, "in_rev-vdW-DF2": {"apart": {"SiBr2I2*": "I to 1 Si and 1 Zr", "SiBr2I*": "Si to 1 Si; Br to 1 Zr; I to 1 Si and 1 Zr", "I*": "I to 1 Si and 1 Zr"}, "along_the_path": {"before": {"eV_against_the_top_on_the_structures_mesh": 0.0, "parting_Si2–I4_Å": 2.71, "bonded": "I to 1 Si and 1 Zr"}, "top": {"eV_against_the_top_on_the_structures_mesh": 0.0, "parting_Si2–I4_Å": 2.82, "bonded": "I to 1 Si and 1 Zr"}, "after": {"eV_against_the_top_on_the_structures_mesh": -0.17, "parting_Si2–I4_Å": 3.57, "bonded": "Br to 1 Si; I to 1 Si and 1 Zr; I to 1 Si"}}, "at_the_top": {"bonds_to_the_slab_Å": {"I4–Si(s)": [2.79], "I4–Zr(s)": [3.0]}, "own_bonds_Å": {"Br1–Si2": 2.29, "Si2–Br3": 2.25, "Si2–I4": 2.82, "Si2–I5": 2.57}, "bader_charge_e": -0.39, "bader_charges_e": {"Br1": -0.6, "Si2": 1.42, "Br3": -0.6, "I4": -0.26, "I5": -0.34}, "work_function_eV": {"clean": 4.95, "with_it": 5.22}, "d_band_centre_of_the_bonded_atoms_when_clean_eV": 1.31, "largest_move_of_a_slab_atom_Å": 0.2, "wavenumbers_cm-1": "14i 10 16 28 32 43 60 65 76 82 104 127 291 354 408", "structure_Å": "Br1 0.00 0.00 3.27; Si2 2.12 0.82 3.58; Br3 2.58 0.61 5.77; I4 3.93 -0.33 1.75; I5 1.92 3.34 3.10; Zr(s) 2.93 0.34 -1.00; Si(s) 5.26 -1.23 -0.53"}}, "notes": ["SiBr2I2* is taken as it lands from the gas, with no full bond from its Si to the slab. A form with one may be much lower, and may be the one in which it lands on another face.", "In RPBE the reactant lies above the free molecule at this structure, so that method's rates here mean little."], "run_times": ["a search for a fragment's poses with the learned potential PET-MAD (59 atoms): 446 s on 16 vCPUs (Intel Xeon).", "a search for a step's saddles with the learned potential PET-MAD (59 atoms): 660 s on 16 vCPUs (AMD EPYC).", "rev-vdW-DF2 search for a saddle and its ends in our DFT code, with the learned potential PET-MAD choosing the steps, 2 runs (59 atoms): 79 to 566 s each on 16 vCPUs (AMD EPYC, Intel Xeon).", "rev-vdW-DF2 relaxation of a slab in our DFT code (54 atoms): 18 s on 16 vCPUs (AMD EPYC).", "rev-vdW-DF2 single point on a slab in our DFT code, with a search for lower electronic states, 3 runs (54 to 59 atoms): 10 to 330 s each on 16 vCPUs (AMD EPYC, Intel Xeon).", "r²SCAN+rVV10 single point on a slab in our DFT code, with a search for lower electronic states, 2 runs (54 to 59 atoms): 66 to 227 s each on 16 vCPUs (AMD EPYC, Intel Xeon).", "optB88-vdW single point on a slab in our DFT code, with a search for lower electronic states, 2 runs (54 to 59 atoms): 50 to 75 s each on 16 vCPUs (Intel Xeon).", "RPBE single point on a slab in our DFT code, with a search for lower electronic states, 2 runs (54 to 59 atoms): 24 to 42 s each on 16 vCPUs (Intel Xeon).", "searches for saddles and their ends with a learned potential, and not DFT (59 atoms): 30 s on one shared H100.", "rev-vdW-DF2 force constants of an adsorbate by finite differences in our DFT code (59 atoms): 158 s on 16 vCPUs (AMD EPYC)."]}